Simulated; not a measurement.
{"formula": "FeGe(OH)6", "space_group": "P-1", "property": "the elastic constants, and the bulk, shear and Young's moduli", "method": {"name": "small strains, starting from the crystal as relaxed in revPBE+D3", "program": "our DFT code", "run_in": "revPBE+D3", "as_run": ["Our DFT code strained the relaxed crystal, in revPBE+D3."], "by_quantity": ["elastic constant C₁₁, elastic constant C₁₂, elastic constant C₁₃, elastic constant C₃₃, elastic constant C₄₄, elastic constant C₆₆: revPBE+D3; in the model cell's axes, which needn't be the real crystal's"], "in_general": "The cell is strained slightly along each independent direction, its atoms are relaxed, and the elastic constants are read from the stresses, in the ground state's own method and magnetic order. The moduli are Hill's means for a dense polycrystal at 0 K. They say how a perfect crystal gives at first, and nothing of when it yields or breaks. Our DFT code, VASP or ABINIT gives the forces and stresses, and our own scripts fit the constants to them. Outside our DFT code they also relax the atoms, and they correct VASP's stress for its cutoff.", "caveats": ["The real crystal is in P4₂/n, with its H disordered. This is an ordered model of it."]}, "notes": ["Our DFT code strained the relaxed crystal, in revPBE+D3."], "caution": "Some of these results are doubtful; see the notes after them.", "structure": {"cell": {"a": 7.449, "b": 7.54, "c": 7.558, "alpha": 90.15, "beta": 90.3, "gamma": 90.23}, "sites": [["Fe", "1a", 0, 0, 0], ["Fe", "1e", 0.5, 0.5, 0], ["Fe", "1f", 0.5, 0, 0.5], ["Fe", "1g", 0, 0.5, 0.5], ["Ge", "1b", 0, 0, 0.5], ["Ge", "1c", 0, 0.5, 0], ["Ge", "1d", 0.5, 0, 0], ["Ge", "1h", 0.5, 0.5, 0.5], ["O", "2i", 0.0602, 0.4251, 0.766], ["O", "2i", 0.0747, 0.0772, 0.7319], ["O", "2i", 0.0874, 0.7358, 0.9383], ["O", "2i", 0.0893, 0.7656, 0.555], ["O", "2i", 0.2342, 0.0683, 0.4168], ["O", "2i", 0.2371, 0.4322, 0.078], ["O", "2i", 0.2636, 0.0829, 0.0635], ["O", "2i", 0.2652, 0.4203, 0.427], ["O", "2i", 0.4107, 0.5557, 0.7341], ["O", "2i", 0.414, 0.9413, 0.7641], ["O", "2i", 0.4276, 0.7674, 0.0752], ["O", "2i", 0.436, 0.735, 0.4283], ["H", "2i", 0.0679, 0.2922, 0.7585], ["H", "2i", 0.0979, 0.7391, 0.8081], ["H", "2i", 0.2008, 0.0354, 0.7417], ["H", "2i", 0.2139, 0.7617, 0.5096], ["H", "2i", 0.2392, 0.0611, 0.285], ["H", "2i", 0.2408, 0.437, 0.2107], ["H", "2i", 0.2598, 0.2161, 0.0597], ["H", "2i", 0.2608, 0.2884, 0.435], ["H", "2i", 0.2864, 0.5092, 0.7364], ["H", "2i", 0.2995, 0.7575, 0.0365], ["H", "2i", 0.4013, 0.8109, 0.7605], ["H", "2i", 0.4316, 0.7388, 0.2968]], "relaxed_in": "revPBE+D3", "starting_structure": "one from the Crystallography Open Database (Ross et al., American Mineralogist, 1988), to which we added H by geometry"}, "values": {"bulk_modulus_in_GPa": 83, "shear_modulus_in_GPa": 51, "Young's_modulus_in_GPa": 126}, "notes_on_the_results": {"notes": ["Elastic constants in GPa (atoms relaxed under strains of about 1%, x along a and y in the plane of a and b): C₁₁ = 165, C₁₂ = 37.8, C₁₃ = 39.8, C₂₂ = 185, C₂₃ = 33.9, C₃₃ = 176, C₄₄ = 37.5, C₅₅ = 45.1, C₆₆ = 41.3, C₁₄ = −0.1, C₁₅ = −1.7, C₁₆ = −2.3, C₂₄ = 5.8, C₂₅ = 1.0, C₂₆ = 0.1, C₃₄ = −4.0, C₃₅ = 0.3, C₃₆ = 3.4, C₄₅ = 0.6, C₄₆ = 0.1, C₅₆ = 0.0.", "A polycrystal, by Hill's mean: bulk modulus 83.2 GPa, shear modulus 50.6 GPa, Young's modulus 126 GPa, Poisson's ratio 0.25."], "on_the_method": {"caveats": ["D3's coefficients change steeply with this crystal's size, which may have given it a false cell, energy, modulus or magnetic order."]}}, "run_times": {"this_calculation": ["Our DFT code, revPBE+D3 relaxation in a fixed cell for the elastic constants, 13 runs (56 atoms, 6×6×6 k-mesh, spin-polarised): from 12 min to 46 min (both of those: 6 steps) on 16 vCPUs, summing to 4.7 h."]}}